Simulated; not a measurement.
{"formula": "Ni3AgO", "space_group": "Pm-3m", "property": "relaxed structure and formation energy", "method": {"name": "r²SCAN", "program": "dft", "known_error": "On magnetic metals in our tests, it missed measured formation enthalpies by 0.08 eV per atom and volumes by 2% on average. Its competing phases and elements may have used any of our builds. Put on one zero, their energies agreed within 0.13 meV per atom in nine of ten, but about one magnetic run in fifty ended in another state."}, "notes": ["A learned potential took the relaxation's first steps, and DFT finished it. No distortion of lower symmetry was looked for, except any that an order of spins or orbitals brings, so the crystal may be unstable against one.", "The hull is built from a list of measured and predicted phases of these elements, in the same method. Most of those were relaxed by a learned potential and then loosely by DFT, which in a few left the potential's cell as it was.", "In our tests the cohesive energies of 22 transition metals missed by 0.4 eV per atom on average, and a compound carries its elements' errors in proportion.", "The states at the Fermi level are averaged over about 0.1 eV.", "The formation energy is relative to ferromagnetic fcc Ni, fcc Ag and O₂ molecules.", "Our list of phases has no other structure of this formula, so none was compared."], "caution": "Some of these results are doubtful; see the notes after them.", "values": {"formation_energy_eV_per_atom": -0.162, "energy_above_hull_meV_per_atom": 305, "cohesive_energy_eV_per_atom": 4.1, "band_gap_eV": 0.0, "states_at_fermi_level_per_eV_per_atom": 0.5, "unenhanced_sommerfeld_coefficient_mJ_per_K2_per_mol_of_atoms": 1.17, "density_g_per_cm3": 8.78, "volume_Å3_per_atom": 11.35, "magnetic_order": "antiferromagnetic", "kind_of_order_is_decided_in_this_method": true, "net_moment_μB_per_formula_unit": 0.0, "dimensions_of_bonding": 3, "is_polar": false, "nearest_neighbours_Å": {"Ni–O": 1.92, "Ni–Ag": 2.72}, "neighbours": {"Ni": "2 O at 1.92 Å (180° apart), 8 Ni at 2.72 Å and 4 Ag at 2.72 Å", "Ag": "12 Ni at 2.72 Å [cuboctahedron]", "O": "6 Ni at 1.92 Å [ONi₆ octahedron]"}, "shortest_distances_of_other_pairs_Å": {"Ag–Ag": 3.84}, "lowest_mixture_of_other_formulas": [{"formula": "NiO", "space_group": "Fm-3m", "share_of_atoms": 0.4, "formation_energy_eV_per_atom": -1.167, "structure_is_from": "the Materials Project"}, {"formula": "Ni", "share_of_atoms": 0.4}, {"formula": "Ag", "share_of_atoms": 0.2}], "energy_above_that_mixture_meV_per_atom": 305}, "structure": {"cell": {"a": 3.842}, "sites": [["Ni", "3c", 0, 0.5, 0.5], ["Ag", "1a", 0, 0, 0], ["O", "1b", 0.5, 0.5, 0.5]], "relaxed_in": "r²SCAN", "before_relaxation": {"source": "a calculated one from the Alexandria database", "space_group": "Pm-3m", "cell": {"a": 3.964}, "sites": [["Ni", "3c", 0, 0.5, 0.5], ["Ag", "1a", 0, 0, 0], ["O", "1b", 0.5, 0.5, 0.5]]}}, "notes_on_the_results": {"notes": ["DFT often gives a metal weak moments that the real one lacks, so this one's may not be real.", "In its magnetic order, a distortion strains the crystal by up to 1.9%, which is averaged out in the structure that is given."]}, "run_times": {"relaxation_and_ground_state": ["The learned potential PET-OMat, first guess at the structure, which DFT may not use (5 atoms): 9 s on 4 vCPUs (AMD EPYC).", "r²SCAN single point, 11 runs: from 4 s (5 atoms, 9×9×9 k-mesh, spin-polarised, light settings) to 37 s (10 atoms, 432 k-points, spin-polarised, light settings) on 4 vCPUs (AMD EPYC), summing to 2.4 min.", "r²SCAN single point (10 atoms, 9×9×9 k-mesh, spin-polarised): 10 s on 16 vCPUs (AMD EPYC).", "r²SCAN relaxation (5 atoms, 686 k-points, spin-polarised, 5 steps): 8 s on 4 vCPUs (AMD EPYC).", "r²SCAN relaxation (10 atoms, 7×7×7 k-mesh, spin-polarised, 5 steps): 9 s on 16 vCPUs (AMD EPYC).", "r²SCAN single point with band energies (10 atoms, 9×9×9 k-mesh, bands at 189 k-points, spin-polarised): 18 s on 16 vCPUs (AMD EPYC).", "Together these used 20 vCPU-minutes."]}}